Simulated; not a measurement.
{"series": "the dangling bond left at site 121 in a stack of SiO₂ on Si(110), and in stacks of the same bonding, by the channel's share of Ge", "what_changes": "the channel's share of Ge", "about": "These values are gathered from the members' own records, and the series may have further members that aren't given here. A pair of members is compared in the methods that have both. The methods disagree on it if two put it in opposite orders, each by more than any stated margin, and it's otherwise too close to tell if one is within that margin. Signs are counted likewise. A percentage is null where the mean size is within the margin. Agreement between methods doesn't show that they're right.", "quantities": [{"quantity": "the level +1/0, in eV over the valence edge that each member names", "methods_and_checks": ["Plane-wave PAW DFT, with waves that fade out about a cutoff of 510 eV and end at 561, the one k-point (¼, ¼, ¼) and 0.01 eV of Gaussian smearing. The meta-GGA r²SCAN and the screened hybrid HSE06 each relaxed all the atoms, at a fixed lattice. Each cell is a periodic stack of 200 to 350 atoms or so, and a charge's images are corrected for in a model of layered dielectrics. Each charge has the lowest form that a search found near that site with the charge kept at the defect. Where a level lies outside the stack's gap, one of its charges is only metastable, and may lie several eV over a form that gives its carrier to the bands. A layer's band edges are calculated apart, in the same functional on a k-mesh, and lined up by the potential at its inner atoms. They are the bulk material's, and lack a thin layer's confinement, though a monolayer's are those of the lone sheet. A crystal's have r²SCAN's shift from spin–orbit coupling, which nothing else has, and a glass's lie in the tails of its bands. Against 10 measured levels of dangling bonds at Si and SiC under SiO₂, HSE06 was 0.58 eV off on average (28% of the gap). That failed our check, as it did no better between like cases than predicting no change. On Si its +1/0 levels were on average 0.31 eV too low (28%), and its 0/−1 levels 0.13 eV too high (12%). On SiC those of a C adatom over a second-layer C, which may not be the measured centre, were 2.01 eV too high (62%). Against 46 measured levels of main-group defects in bulk crystals, placed in the middle of such stacks' channels, HSE06 gave a value for 43, and was 0.13 eV off on average (7% of the gap). That missed our marks, but beat predicting no change between like cases. Against 24 measured levels of transition metals placed likewise, HSE06 was 0.18 eV off on average (13% of the gap). That passed our check. Against 9 measured levels in insulators, which are less surely assigned, HSE06 gave a value for 7, and was 0.54 eV off on average (8% of the insulator's calculated gap), mostly too low. That missed our marks, but beat predicting no change between like cases. Against 36 measured valence offsets at insulators, HSE06 was 0.73 eV off on average (36% of their size), mostly too low. That missed our marks, but beat predicting no change between like cases. HSE06's isotropic hyperfine couplings were a median of 22% from 9 measured ones. That missed our marks, but beat predicting no change between like cases."], "members": [{"member": "0%: a dangling bond on Si, backed by three Si (a centre of the Pb family), 1.0 Å into the Si from interface 1, Si(110) under SiO₂ (at H121), from the valence edge of Si", "HSE06": 0.08, "HISS": 0.15, "TASK": -0.25, "r²SCAN": -0.13}, {"member": "25%: a dangling bond on Si, backed by three Si (a centre of the Pb family), 1.0 Å into the Si₀.₇₅Ge₀.₂₅ from interface 1, strained Si₀.₇₅Ge₀.₂₅(110) under SiO₂ (at H121), from the valence edge of Si₀.₇₅Ge₀.₂₅", "HSE06": -0.16, "HISS": -0.1, "TASK": -0.45, "r²SCAN": -0.32}], "agreement": {"margin": 0.05, "HISS against HSE06": {"on_each_member's_sign": {"agree": 2, "disagree": 0}, "on_each_pair's_order": {"agree": 1, "disagree": 0}, "mean_difference": 0.065, "mean_absolute_difference_as_percent_of_the_mean_size": 54.2, "mean_absolute_difference_in_changes_between_members_as_percent_of_their_mean_size": 4.2}, "TASK against HSE06": {"on_each_member's_sign": {"agree": 1, "disagree": 1}, "on_each_pair's_order": {"agree": 1, "disagree": 0}, "mean_difference": -0.31, "mean_absolute_difference_as_percent_of_the_mean_size": 258.3, "mean_absolute_difference_in_changes_between_members_as_percent_of_their_mean_size": 16.7}, "r²SCAN against HSE06": {"on_each_member's_sign": {"agree": 1, "disagree": 1}, "on_each_pair's_order": {"agree": 1, "disagree": 0}, "mean_difference": -0.185, "mean_absolute_difference_as_percent_of_the_mean_size": 154.2, "mean_absolute_difference_in_changes_between_members_as_percent_of_their_mean_size": 20.8}}}, {"quantity": "the level 0/−1, in eV over the valence edge that each member names", "methods_and_checks": ["Plane-wave PAW DFT, with waves that fade out about a cutoff of 510 eV and end at 561, the one k-point (¼, ¼, ¼) and 0.01 eV of Gaussian smearing. The meta-GGA r²SCAN and the screened hybrid HSE06 each relaxed all the atoms, at a fixed lattice. Each cell is a periodic stack of 200 to 350 atoms or so, and a charge's images are corrected for in a model of layered dielectrics. Each charge has the lowest form that a search found near that site with the charge kept at the defect. Where a level lies outside the stack's gap, one of its charges is only metastable, and may lie several eV over a form that gives its carrier to the bands. A layer's band edges are calculated apart, in the same functional on a k-mesh, and lined up by the potential at its inner atoms. They are the bulk material's, and lack a thin layer's confinement, though a monolayer's are those of the lone sheet. A crystal's have r²SCAN's shift from spin–orbit coupling, which nothing else has, and a glass's lie in the tails of its bands. Against 10 measured levels of dangling bonds at Si and SiC under SiO₂, HSE06 was 0.58 eV off on average (28% of the gap). That failed our check, as it did no better between like cases than predicting no change. On Si its +1/0 levels were on average 0.31 eV too low (28%), and its 0/−1 levels 0.13 eV too high (12%). On SiC those of a C adatom over a second-layer C, which may not be the measured centre, were 2.01 eV too high (62%). Against 46 measured levels of main-group defects in bulk crystals, placed in the middle of such stacks' channels, HSE06 gave a value for 43, and was 0.13 eV off on average (7% of the gap). That missed our marks, but beat predicting no change between like cases. Against 24 measured levels of transition metals placed likewise, HSE06 was 0.18 eV off on average (13% of the gap). That passed our check. Against 9 measured levels in insulators, which are less surely assigned, HSE06 gave a value for 7, and was 0.54 eV off on average (8% of the insulator's calculated gap), mostly too low. That missed our marks, but beat predicting no change between like cases. Against 36 measured valence offsets at insulators, HSE06 was 0.73 eV off on average (36% of their size), mostly too low. That missed our marks, but beat predicting no change between like cases. HSE06's isotropic hyperfine couplings were a median of 22% from 9 measured ones. That missed our marks, but beat predicting no change between like cases."], "members": [{"member": "0%: a dangling bond on Si, backed by three Si (a centre of the Pb family), 1.0 Å into the Si from interface 1, Si(110) under SiO₂ (at H121), from the valence edge of Si", "HSE06": 0.93, "HISS": 1.26, "TASK": 0.64, "r²SCAN": 0.66}, {"member": "25%: a dangling bond on Si, backed by three Si (a centre of the Pb family), 1.0 Å into the Si₀.₇₅Ge₀.₂₅ from interface 1, strained Si₀.₇₅Ge₀.₂₅(110) under SiO₂ (at H121), from the valence edge of Si₀.₇₅Ge₀.₂₅", "HSE06": 0.64, "HISS": 0.97, "TASK": 0.39, "r²SCAN": 0.41}], "agreement": {"margin": 0.05, "HISS against HSE06": {"on_each_member's_sign": {"agree": 2, "disagree": 0}, "on_each_pair's_order": {"agree": 1, "disagree": 0}, "mean_difference": 0.33, "mean_absolute_difference_as_percent_of_the_mean_size": 42.0, "mean_absolute_difference_in_changes_between_members_as_percent_of_their_mean_size": 0.0}, "TASK against HSE06": {"on_each_member's_sign": {"agree": 2, "disagree": 0}, "on_each_pair's_order": {"agree": 1, "disagree": 0}, "mean_difference": -0.27, "mean_absolute_difference_as_percent_of_the_mean_size": 34.4, "mean_absolute_difference_in_changes_between_members_as_percent_of_their_mean_size": 13.8}, "r²SCAN against HSE06": {"on_each_member's_sign": {"agree": 2, "disagree": 0}, "on_each_pair's_order": {"agree": 1, "disagree": 0}, "mean_difference": -0.25, "mean_absolute_difference_as_percent_of_the_mean_size": 31.8, "mean_absolute_difference_in_changes_between_members_as_percent_of_their_mean_size": 13.8}}}, {"quantity": "the formation energy of charge +1, in eV, from the site with its H, with atoms exchanged with their elements and the Fermi level at the valence edge that each member names", "methods_and_checks": ["Plane-wave PAW DFT, with waves that fade out about a cutoff of 510 eV and end at 561, the one k-point (¼, ¼, ¼) and 0.01 eV of Gaussian smearing. The meta-GGA r²SCAN and the screened hybrid HSE06 each relaxed all the atoms, at a fixed lattice. Each cell is a periodic stack of 200 to 350 atoms or so, and a charge's images are corrected for in a model of layered dielectrics. Each charge has the lowest form that a search found near that site with the charge kept at the defect. Where a level lies outside the stack's gap, one of its charges is only metastable, and may lie several eV over a form that gives its carrier to the bands. A layer's band edges are calculated apart, in the same functional on a k-mesh, and lined up by the potential at its inner atoms. They are the bulk material's, and lack a thin layer's confinement, though a monolayer's are those of the lone sheet. A crystal's have r²SCAN's shift from spin–orbit coupling, which nothing else has, and a glass's lie in the tails of its bands. Against 10 measured levels of dangling bonds at Si and SiC under SiO₂, HSE06 was 0.58 eV off on average (28% of the gap). That failed our check, as it did no better between like cases than predicting no change. On Si its +1/0 levels were on average 0.31 eV too low (28%), and its 0/−1 levels 0.13 eV too high (12%). On SiC those of a C adatom over a second-layer C, which may not be the measured centre, were 2.01 eV too high (62%). Against 46 measured levels of main-group defects in bulk crystals, placed in the middle of such stacks' channels, HSE06 gave a value for 43, and was 0.13 eV off on average (7% of the gap). That missed our marks, but beat predicting no change between like cases. Against 24 measured levels of transition metals placed likewise, HSE06 was 0.18 eV off on average (13% of the gap). That passed our check. Against 9 measured levels in insulators, which are less surely assigned, HSE06 gave a value for 7, and was 0.54 eV off on average (8% of the insulator's calculated gap), mostly too low. That missed our marks, but beat predicting no change between like cases. Against 36 measured valence offsets at insulators, HSE06 was 0.73 eV off on average (36% of their size), mostly too low. That missed our marks, but beat predicting no change between like cases. HSE06's isotropic hyperfine couplings were a median of 22% from 9 measured ones. That missed our marks, but beat predicting no change between like cases."], "members": [{"member": "0%: a dangling bond on Si, backed by three Si (a centre of the Pb family), 1.0 Å into the Si from interface 1, Si(110) under SiO₂ (at H121), from the valence edge of Si", "HSE06": 1.1, "HISS": 1.08, "r²SCAN": 1.24}, {"member": "25%: a dangling bond on Si, backed by three Si (a centre of the Pb family), 1.0 Å into the Si₀.₇₅Ge₀.₂₅ from interface 1, strained Si₀.₇₅Ge₀.₂₅(110) under SiO₂ (at H121), from the valence edge of Si₀.₇₅Ge₀.₂₅", "HSE06": 1.32, "HISS": 1.33, "r²SCAN": 1.43}], "agreement": {"margin": 0.05, "all methods": {"on_each_member's_sign": {"agree": 2, "disagree": 0}, "on_each_pair's_order": {"agree": 1, "disagree": 0}}, "HISS against HSE06": {"on_each_member's_sign": {"agree": 2, "disagree": 0}, "on_each_pair's_order": {"agree": 1, "disagree": 0}, "mean_difference": -0.005, "mean_absolute_difference_as_percent_of_the_mean_size": 1.2, "mean_absolute_difference_in_changes_between_members_as_percent_of_their_mean_size": 13.6}, "r²SCAN against HSE06": {"on_each_member's_sign": {"agree": 2, "disagree": 0}, "on_each_pair's_order": {"agree": 1, "disagree": 0}, "mean_difference": 0.125, "mean_absolute_difference_as_percent_of_the_mean_size": 10.3, "mean_absolute_difference_in_changes_between_members_as_percent_of_their_mean_size": 13.6}}}, {"quantity": "the formation energy of charge 0, in eV, from the site with its H, with atoms exchanged with their elements", "methods_and_checks": ["Plane-wave PAW DFT, with waves that fade out about a cutoff of 510 eV and end at 561, the one k-point (¼, ¼, ¼) and 0.01 eV of Gaussian smearing. The meta-GGA r²SCAN and the screened hybrid HSE06 each relaxed all the atoms, at a fixed lattice. Each cell is a periodic stack of 200 to 350 atoms or so, and a charge's images are corrected for in a model of layered dielectrics. Each charge has the lowest form that a search found near that site with the charge kept at the defect. Where a level lies outside the stack's gap, one of its charges is only metastable, and may lie several eV over a form that gives its carrier to the bands. A layer's band edges are calculated apart, in the same functional on a k-mesh, and lined up by the potential at its inner atoms. They are the bulk material's, and lack a thin layer's confinement, though a monolayer's are those of the lone sheet. A crystal's have r²SCAN's shift from spin–orbit coupling, which nothing else has, and a glass's lie in the tails of its bands. Against 10 measured levels of dangling bonds at Si and SiC under SiO₂, HSE06 was 0.58 eV off on average (28% of the gap). That failed our check, as it did no better between like cases than predicting no change. On Si its +1/0 levels were on average 0.31 eV too low (28%), and its 0/−1 levels 0.13 eV too high (12%). On SiC those of a C adatom over a second-layer C, which may not be the measured centre, were 2.01 eV too high (62%). Against 46 measured levels of main-group defects in bulk crystals, placed in the middle of such stacks' channels, HSE06 gave a value for 43, and was 0.13 eV off on average (7% of the gap). That missed our marks, but beat predicting no change between like cases. Against 24 measured levels of transition metals placed likewise, HSE06 was 0.18 eV off on average (13% of the gap). That passed our check. Against 9 measured levels in insulators, which are less surely assigned, HSE06 gave a value for 7, and was 0.54 eV off on average (8% of the insulator's calculated gap), mostly too low. That missed our marks, but beat predicting no change between like cases. Against 36 measured valence offsets at insulators, HSE06 was 0.73 eV off on average (36% of their size), mostly too low. That missed our marks, but beat predicting no change between like cases. HSE06's isotropic hyperfine couplings were a median of 22% from 9 measured ones. That missed our marks, but beat predicting no change between like cases."], "members": [{"member": "0%: a dangling bond on Si, backed by three Si (a centre of the Pb family), 1.0 Å into the Si from interface 1, Si(110) under SiO₂ (at H121), from the valence edge of Si", "HSE06": 1.18, "HISS": 1.24, "r²SCAN": 1.12}, {"member": "25%: a dangling bond on Si, backed by three Si (a centre of the Pb family), 1.0 Å into the Si₀.₇₅Ge₀.₂₅ from interface 1, strained Si₀.₇₅Ge₀.₂₅(110) under SiO₂ (at H121), from the valence edge of Si₀.₇₅Ge₀.₂₅", "HSE06": 1.17, "HISS": 1.23, "r²SCAN": 1.11}], "agreement": {"margin": 0.05, "all methods": {"on_each_member's_sign": {"agree": 2, "disagree": 0}, "on_each_pair's_order": {"agree": 0, "disagree": 0, "too_close_to_tell": 1}}, "HISS against HSE06": {"on_each_member's_sign": {"agree": 2, "disagree": 0}, "on_each_pair's_order": {"agree": 0, "disagree": 0, "too_close_to_tell": 1}, "mean_difference": 0.06, "mean_absolute_difference_as_percent_of_the_mean_size": 5.1, "mean_absolute_difference_in_changes_between_members_as_percent_of_their_mean_size": null}, "r²SCAN against HSE06": {"on_each_member's_sign": {"agree": 2, "disagree": 0}, "on_each_pair's_order": {"agree": 0, "disagree": 0, "too_close_to_tell": 1}, "mean_difference": -0.06, "mean_absolute_difference_as_percent_of_the_mean_size": 5.1, "mean_absolute_difference_in_changes_between_members_as_percent_of_their_mean_size": null}}}, {"quantity": "the formation energy of charge −1, in eV, from the site with its H, with atoms exchanged with their elements and the Fermi level at the valence edge that each member names", "methods_and_checks": ["Plane-wave PAW DFT, with waves that fade out about a cutoff of 510 eV and end at 561, the one k-point (¼, ¼, ¼) and 0.01 eV of Gaussian smearing. The meta-GGA r²SCAN and the screened hybrid HSE06 each relaxed all the atoms, at a fixed lattice. Each cell is a periodic stack of 200 to 350 atoms or so, and a charge's images are corrected for in a model of layered dielectrics. Each charge has the lowest form that a search found near that site with the charge kept at the defect. Where a level lies outside the stack's gap, one of its charges is only metastable, and may lie several eV over a form that gives its carrier to the bands. A layer's band edges are calculated apart, in the same functional on a k-mesh, and lined up by the potential at its inner atoms. They are the bulk material's, and lack a thin layer's confinement, though a monolayer's are those of the lone sheet. A crystal's have r²SCAN's shift from spin–orbit coupling, which nothing else has, and a glass's lie in the tails of its bands. Against 10 measured levels of dangling bonds at Si and SiC under SiO₂, HSE06 was 0.58 eV off on average (28% of the gap). That failed our check, as it did no better between like cases than predicting no change. On Si its +1/0 levels were on average 0.31 eV too low (28%), and its 0/−1 levels 0.13 eV too high (12%). On SiC those of a C adatom over a second-layer C, which may not be the measured centre, were 2.01 eV too high (62%). Against 46 measured levels of main-group defects in bulk crystals, placed in the middle of such stacks' channels, HSE06 gave a value for 43, and was 0.13 eV off on average (7% of the gap). That missed our marks, but beat predicting no change between like cases. Against 24 measured levels of transition metals placed likewise, HSE06 was 0.18 eV off on average (13% of the gap). That passed our check. Against 9 measured levels in insulators, which are less surely assigned, HSE06 gave a value for 7, and was 0.54 eV off on average (8% of the insulator's calculated gap), mostly too low. That missed our marks, but beat predicting no change between like cases. Against 36 measured valence offsets at insulators, HSE06 was 0.73 eV off on average (36% of their size), mostly too low. That missed our marks, but beat predicting no change between like cases. HSE06's isotropic hyperfine couplings were a median of 22% from 9 measured ones. That missed our marks, but beat predicting no change between like cases."], "members": [{"member": "0%: a dangling bond on Si, backed by three Si (a centre of the Pb family), 1.0 Å into the Si from interface 1, Si(110) under SiO₂ (at H121), from the valence edge of Si", "HSE06": 2.1, "HISS": 2.5, "r²SCAN": 1.78}, {"member": "25%: a dangling bond on Si, backed by three Si (a centre of the Pb family), 1.0 Å into the Si₀.₇₅Ge₀.₂₅ from interface 1, strained Si₀.₇₅Ge₀.₂₅(110) under SiO₂ (at H121), from the valence edge of Si₀.₇₅Ge₀.₂₅", "HSE06": 1.81, "HISS": 2.19, "r²SCAN": 1.51}], "agreement": {"margin": 0.05, "all methods": {"on_each_member's_sign": {"agree": 2, "disagree": 0}, "on_each_pair's_order": {"agree": 1, "disagree": 0}}, "HISS against HSE06": {"on_each_member's_sign": {"agree": 2, "disagree": 0}, "on_each_pair's_order": {"agree": 1, "disagree": 0}, "mean_difference": 0.39, "mean_absolute_difference_as_percent_of_the_mean_size": 19.9, "mean_absolute_difference_in_changes_between_members_as_percent_of_their_mean_size": 6.9}, "r²SCAN against HSE06": {"on_each_member's_sign": {"agree": 2, "disagree": 0}, "on_each_pair's_order": {"agree": 1, "disagree": 0}, "mean_difference": -0.31, "mean_absolute_difference_as_percent_of_the_mean_size": 15.9, "mean_absolute_difference_in_changes_between_members_as_percent_of_their_mean_size": 6.9}}}]}